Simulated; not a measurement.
{"what": "Decomposition of SiH2I2 in the gas", "formula": "SiH2I2", "about": "The first step by which one uncharged molecule falls into two, in the gas, which competes with atomic layer deposition. Routes of several steps, chains of radicals, reactions between molecules and those on surfaces weren't searched, and any of them can be far faster. The molecule is a precursor, a co-reactant or a possible by-product of a cycle that deposits a conductor, and may never have been made. Formulas show which atoms are joined, and no multiple bonds.", "method": {"program": "The DFT code, in Gaussian basis sets, with all electrons and scalar relativity (X2C), but for the values that are marked as in plane waves.", "search": "The learned potential OrbMol-v2 searched each species' shapes, conformers and spins. It also ranked the breaking of every bond outside a ring, and the usual eliminations, in which an atom or group moves through a ring of up to six to another that then leaves. It sought the saddles of up to six with low products. DFT followed the loss of each ligand from a metal, and what the potential found likeliest of the rest. Retro-ene steps, those that break two bonds of a ring, and most within one alkyl group weren't searched.", "structures": "The lowest few forms of each low spin, and the saddles, were relaxed in PBE0-D3(BJ), which also gave the harmonic vibrations. That used x2c-TZVPPall on C and H, and the energies' basis on other atoms.", "energies": "Single points on those structures, each with a search for lower electronic states, in x2c-TZVPPall (quadruple zeta from K on) with added diffuse functions, and with no counterpoise correction. Open shells are unrestricted, and so is a singlet where that lowers it. Each species has the spin that is lowest in ωB97M-V, which is the main method, and a saddle has the molecule's. ωB97M(2) is a double hybrid, which can fail badly for a partly filled d shell.", "CCSD(T)": "On restricted Hartree–Fock orbitals, in x2c-TZVPPall, plus MP2's change on going to x2c-QZVPPall with added diffuse functions. Hf to Hg instead have cc-pwCVTZ-PP and cc-pwCVQZ-PP, with core potentials. The valence is correlated, with any shells just under it. It isn't extrapolated to a complete basis.", "plane_waves": "Four functionals that are used on metals' surfaces are shown for comparison, and enter no rate. They are PAW single points on the same structures and spins, with 10 Å or more between periodic images, and cutoffs centred on 510 or 570 eV. RPBE has no dispersion, and optB88-vdW is close kin to rev-vdW-DF2, so their agreement shows little.", "thermal_terms": "An ideal gas of rigid rotors with unscaled harmonic vibrations, in one conformer. The entropy of modes under about 100 cm⁻¹ is damped by Grimme's formula. All the methods share these terms, and the spin–orbit shift.", "charges_and_bond_orders": "Intrinsic charges come from the DFT code's own form of intrinsic atomic orbitals, and bond orders are Wiberg–Mayer indices in similar orbitals.", "rates": "A channel with a saddle has transition-state theory's rate, with no tunnelling. One without is a rough ceiling, as no path was calculated: the equilibrium constant, times the rate at which its products would rejoin at every collision of hard spheres 5 Å across. That ceiling and kT/h cap every channel. A barrier to rejoining, a change of spin or the need to line up can make the real rate lower by powers of ten. Each is then slowed to 100 Pa of N2 by Lindemann and Hinshelwood's formula, with strong collisions and harmonic states. They're forward rates alone, and an error of 10 kJ/mol changes one 8-fold at 300 °C. The shared entropies' error can be tenfold too, and isn't in the spread."}, "check_against_measurements": "A check on 9 measured activation energies (of β-hydride elimination from alkyls of B, Al and Ga, and of the decay of SiH4, Si2H6 and GeH4) missed its marks, as only 5 gave a saddle in PBE0. With ωB97M-V added for such saddles, 9 of the same cases give one, and ωB97M-V is off by a mean of 10 kJ/mol (6.3%), and most on Si2H6, whose saddle lies under its products. Its changes between like molecules are 83% off, and too few are clear for a verdict. On 36 measured main-group bond enthalpies (nearly all to H, halogens or alkyls, and none of them to Ga or In), ωB97M-V is off by a mean of 10 kJ/mol (3.1%), and passes the marks that were set beforehand. Those had too few cases like this molecule's fastest channel to check it. Against 5 measured rates of silanes' and aluminium alkyls' eliminations at high pressure, the rates were off by a mean factor of 18.1 in ωB97M-V, 19.8 in PBE0-D3(BJ) and 86.0 in r²SCAN-D4. As free-energy barriers, in ωB97M-V, 8 differences between them of over 0.2 eV (0.68 on average) were 29% off, and 100% had the right sign. So ωB97M-V missed our pass mark (tenfold, with differences under 50% off and 85% right in sign). No transition metal's rate was checked, nor the slowing at low pressure.", "searched": {"starts_of_the_molecule": 16, "channels_ranked_by_the_learned_potential": 5, "saddles_sought": 2, "saddles_that_it_found": 2}, "channels": [{"reaction": "SiH2I2 → SiHI + HI", "how": "H and I join and leave the same Si", "products_less_the_molecule": {"enthalpy_at_298_K_kJ_per_mol": {"ωB97M-V": 246.5, "PBE0-D3(BJ)": 262.7, "r²SCAN-D4": 266.3, "ωB97M(2)": 253.2, "CCSD(T)": 249.5}, "agreement": "They agree on its sign, and span 20 kJ/mol, or 8% of ωB97M-V's.", "the_same_in_plane_waves": {"rev-vdW-DF2": 235.1, "r²SCAN+rVV10": 268.9, "optB88-vdW": 236.3, "RPBE": 223.2}, "spin–orbit_shift_within_those_kJ_per_mol (self-consistent two-component PBE0's)": -0.8, "PBE0-D3(BJ)_entropy_at_298_K_and_1_bar_J_per_mol_K": 152}, "saddle": {"notes": "It's the lowest of 16 tries with the learned potential, refined in PBE0-D3(BJ). It was followed downhill to both sides in PBE0-D3(BJ). In ωB97M-V's enthalpy it lies below the separate products.", "over_the_molecule": {"enthalpy_at_298_K_kJ_per_mol": {"ωB97M-V": 238.7, "PBE0-D3(BJ)": 242.9, "r²SCAN-D4": 248.6, "ωB97M(2)": 246.4, "CCSD(T)": 243.6}, "agreement": "They agree on its sign, and span 10 kJ/mol, or 4% of ωB97M-V's.", "the_same_in_plane_waves": {"rev-vdW-DF2": 219.7, "r²SCAN+rVV10": 249.2, "optB88-vdW": 221.1, "RPBE": 219.6}, "spin–orbit_shift_within_those_kJ_per_mol (self-consistent two-component PBE0's)": -0.5, "PBE0-D3(BJ)_entropy_at_298_K_and_1_bar_J_per_mol_K": 35}, "in_PBE0-D3(BJ)": {"imaginary_wavenumber_cm⁻¹": 432, "breaking": [{"bond": "Si–H", "length_Å": 2.419, "PBE0_order": 0.08}, {"bond": "Si–I", "length_Å": 3.191, "PBE0_order": 0.29}], "forming": [{"bond": "I–H", "length_Å": 1.634, "PBE0_order": 0.9}], "atoms_Å": "I 0.000 0.000 0.000; Si -0.614 -1.030 -2.167; H -1.360 0.532 -3.857; H 0.803 -1.443 -2.529; I -0.006 1.402 -4.143"}}, "forward_rate_at_300_°C": {"log10_per_s_in_100_Pa_of_N2": {"ωB97M-V": -8.7, "PBE0-D3(BJ)": -10.0, "r²SCAN-D4": -10.3, "ωB97M(2)": -9.3, "CCSD(T)": -9.0}, "in_ωB97M-V": {"at_high_pressure": {"log10_per_s": -6.9, "Arrhenius_energy_kJ_per_mol": 242, "log10_of_the_prefactor_per_s": 15.1}, "log10_of_the_share_of_10_Pa_of_this_reactant_that_this_step_alone_would_split_at_equilibrium": -5.2}}}, {"reaction": "SiH2I2 → SiI2 + H2", "how": "H and H join and leave the same Si", "products_less_the_molecule": {"enthalpy_at_298_K_kJ_per_mol": {"ωB97M-V": 135.5, "PBE0-D3(BJ)": 142.9, "r²SCAN-D4": 140.8, "ωB97M(2)": 138.4, "CCSD(T)": 137.1}, "agreement": "They agree on its sign, and span 7 kJ/mol, or 5% of ωB97M-V's.", "the_same_in_plane_waves": {"rev-vdW-DF2": 108.6, "r²SCAN+rVV10": 141.2, "optB88-vdW": 108.2, "RPBE": 103.6}, "spin–orbit_shift_within_those_kJ_per_mol (self-consistent two-component PBE0's)": -1.5, "PBE0-D3(BJ)_entropy_at_298_K_and_1_bar_J_per_mol_K": 125}, "saddle": {"notes": "It's the lowest of 16 tries with the learned potential, refined in PBE0-D3(BJ). It was followed downhill to both sides in PBE0-D3(BJ).", "over_the_molecule": {"enthalpy_at_298_K_kJ_per_mol": {"ωB97M-V": 262.2, "PBE0-D3(BJ)": 250.0, "r²SCAN-D4": 247.0, "ωB97M(2)": 271.4, "CCSD(T)": 263.2}, "agreement": "They agree on its sign, and span 24 kJ/mol, or 9% of ωB97M-V's.", "the_same_in_plane_waves": {"rev-vdW-DF2": 230.7, "r²SCAN+rVV10": 246.3, "optB88-vdW": 236.4, "RPBE": 230.5}, "spin–orbit_shift_within_those_kJ_per_mol (self-consistent two-component PBE0's)": -1.6, "PBE0-D3(BJ)_entropy_at_298_K_and_1_bar_J_per_mol_K": 7}, "in_PBE0-D3(BJ)": {"imaginary_wavenumber_cm⁻¹": 1336, "breaking": [{"bond": "Si–H", "length_Å": 1.658, "PBE0_order": 0.78}, {"bond": "Si–H", "length_Å": 1.512, "PBE0_order": 0.69}], "forming": [{"bond": "H–H", "length_Å": 1.203, "PBE0_order": 0.18}], "atoms_Å": "I 0.000 0.000 0.000; Si -0.688 0.226 -2.337; H -1.180 -1.079 -2.923; H -0.014 -1.249 -2.678; I 0.980 1.315 -3.758"}}, "forward_rate_at_300_°C": {"log10_per_s_in_100_Pa_of_N2": {"ωB97M-V": -10.7, "PBE0-D3(BJ)": -9.7, "r²SCAN-D4": -9.4, "ωB97M(2)": -11.5, "CCSD(T)": -10.8}, "in_ωB97M-V": {"at_high_pressure": {"log10_per_s": -10.5, "Arrhenius_energy_kJ_per_mol": 266, "log10_of_the_prefactor_per_s": 13.8}, "log10_of_the_share_of_10_Pa_of_this_reactant_that_this_step_alone_would_split_at_equilibrium": -0.9}}}, {"reaction": "SiH2I2 → SiH2I + I", "how": "a covalent bond breaks", "products_less_the_molecule": {"enthalpy_at_298_K_kJ_per_mol": {"ωB97M-V": 292.3, "PBE0-D3(BJ)": 292.8, "r²SCAN-D4": 284.9, "ωB97M(2)": 302.0, "CCSD(T)": 296.9}, "agreement": "They agree on its sign, and span 17 kJ/mol, or 6% of ωB97M-V's.", "the_same_in_plane_waves": {"rev-vdW-DF2": 285.2, "r²SCAN+rVV10": 286.8, "optB88-vdW": 282.3, "RPBE": 261.9}, "spin–orbit_shift_within_those_kJ_per_mol (self-consistent two-component PBE0's)": -31.9, "PBE0-D3(BJ)_entropy_at_298_K_and_1_bar_J_per_mol_K": 137}, "ceiling_on_the_forward_rate_at_300_°C": {"log10_per_s_in_100_Pa_of_N2": {"ωB97M-V": -12.5, "PBE0-D3(BJ)": -12.6, "r²SCAN-D4": -11.9, "ωB97M(2)": -13.3, "CCSD(T)": -12.9}, "in_ωB97M-V": {"at_high_pressure": {"log10_per_s": -9.7, "Arrhenius_energy_kJ_per_mol": 292, "log10_of_the_prefactor_per_s": 16.8}, "log10_of_the_share_of_10_Pa_of_this_reactant_that_this_step_alone_would_split_at_equilibrium": -7.7}}}, {"reaction": "SiH2I2 → SiHI2 + H", "how": "a covalent bond breaks", "products_less_the_molecule": {"enthalpy_at_298_K_kJ_per_mol": {"ωB97M-V": 365.1, "PBE0-D3(BJ)": 342.2, "r²SCAN-D4": 341.9, "ωB97M(2)": 365.7, "CCSD(T)": 364.1}, "agreement": "They agree on its sign, and span 24 kJ/mol, or 7% of ωB97M-V's.", "the_same_in_plane_waves": {"rev-vdW-DF2": 346.4, "r²SCAN+rVV10": 341.7, "optB88-vdW": 345.8, "RPBE": 325.5}, "spin–orbit_shift_within_those_kJ_per_mol (self-consistent two-component PBE0's)": -1.0, "PBE0-D3(BJ)_entropy_at_298_K_and_1_bar_J_per_mol_K": 124}, "ceiling_on_the_forward_rate_at_300_°C": {"log10_per_s_in_100_Pa_of_N2": {"ωB97M-V": -18.3, "PBE0-D3(BJ)": -16.4, "r²SCAN-D4": -16.4, "ωB97M(2)": -18.3, "CCSD(T)": -18.2}, "in_ωB97M-V": {"at_high_pressure": {"log10_per_s": -16.2, "Arrhenius_energy_kJ_per_mol": 366, "log10_of_the_prefactor_per_s": 17.2}, "log10_of_the_share_of_10_Pa_of_this_reactant_that_this_step_alone_would_split_at_equilibrium": -11.3}}}], "these_channels_together": {"conditions": "10 Pa of the vapour in 100 Pa of N2. In ωB97M-V at 300 °C the fastest is SiH2I2 → SiHI + HI, which has the rate of its saddle. It's for single molecules, with no oligomer counted.", "fastest_of_them_at_300_°C": {"ωB97M-V": "SiH2I2 → SiHI + HI", "PBE0-D3(BJ)": "SiH2I2 → SiI2 + H2", "r²SCAN-D4": "SiH2I2 → SiI2 + H2", "ωB97M(2)": "SiH2I2 → SiHI + HI", "CCSD(T)": "SiH2I2 → SiHI + HI"}, "log10_of_the_forward_rate_per_s": {"100 °C": {"ωB97M-V": -20.1, "PBE0-D3(BJ)": -21.7, "r²SCAN-D4": -21.4, "ωB97M(2)": -21.0, "CCSD(T)": -20.5}, "200 °C": {"ωB97M-V": -13.2, "PBE0-D3(BJ)": -14.3, "r²SCAN-D4": -14.1, "ωB97M(2)": -13.8, "CCSD(T)": -13.5}, "300 °C": {"ωB97M-V": -8.7, "PBE0-D3(BJ)": -9.5, "r²SCAN-D4": -9.3, "ωB97M(2)": -9.3, "CCSD(T)": -9.0}, "400 °C": {"ωB97M-V": -5.7, "PBE0-D3(BJ)": -6.2, "r²SCAN-D4": -6.1, "ωB97M(2)": -6.1, "CCSD(T)": -5.9}}, "spread_across_methods_in_powers_of_ten": {"100 °C": 1.6, "200 °C": 1.1, "300 °C": 0.8, "400 °C": 0.6}, "°C_at_which_the_forward_rate_reaches_0.01_per_s": {"ωB97M-V": 585, "PBE0-D3(BJ)": 605, "r²SCAN-D4": 600, "ωB97M(2)": 605, "CCSD(T)": 595}, "°C_at_which_SiH2I2 → SiHI + HI_alone_would_split_1%_of_10_Pa_of_its_reactant_at_equilibrium": {"ωB97M-V": 530, "PBE0-D3(BJ)": 580, "r²SCAN-D4": 595, "ωB97M(2)": 550, "CCSD(T)": 540}}, "species": [{"species": "SiH2I2", "spin_in_ωB97M-V": "singlet", "in_PBE0-D3(BJ)": {"bond_lengths_Å": {"Si–I": [2.43], "Si–H": [1.48]}, "dipole_moment_D": 0.81, "highest_filled_level_eV": -7.76, "orbital_gap_eV": 6.26, "zero_point_energy_kJ_per_mol": 49.0, "entropy_at_298_K_J_per_mol_K": 326, "atoms_Å": "I 0.000 0.000 0.000; Si -0.048 -0.444 -2.390; H -1.458 -0.541 -2.817; H 0.689 -1.699 -2.642; I 1.015 1.335 -3.662"}}, {"species": "I", "spin_in_ωB97M-V": "doublet"}, {"species": "SiH2I", "spin_in_ωB97M-V": "doublet", "in_PBE0-D3(BJ)": {"bond_lengths_Å": {"Si–H": [1.49], "Si–I": [2.43]}, "atoms_Å": "Si 0.000 0.000 0.000; H 0.374 0.716 1.249; H -0.144 -1.458 0.256; I 1.748 0.340 -1.657"}}, {"species": "H", "spin_in_ωB97M-V": "doublet"}, {"species": "SiHI2", "spin_in_ωB97M-V": "doublet", "in_PBE0-D3(BJ)": {"bond_lengths_Å": {"Si–I": [2.44], "Si–H": [1.49]}, "atoms_Å": "I 0.000 0.000 0.000; Si 2.189 -1.059 -0.157; H 1.973 -2.533 -0.157; I 3.359 -0.489 -2.216"}}, {"species": "HI", "spin_in_ωB97M-V": "singlet", "in_PBE0-D3(BJ)": {"bond_lengths_Å": {"I–H": [1.61]}, "atoms_Å": "I 0.000 0.000 0.000; H -0.217 1.448 -0.671"}}, {"species": "SiHI", "spin_in_ωB97M-V": "singlet", "in_PBE0-D3(BJ)": {"bond_lengths_Å": {"Si–H": [1.53], "Si–I": [2.46]}, "atoms_Å": "Si 0.000 0.000 0.000; H 1.365 0.362 0.578; I 0.688 0.533 -2.305"}}, {"species": "H2", "spin_in_ωB97M-V": "singlet", "in_PBE0-D3(BJ)": {"bond_lengths_Å": {"H–H": [0.74]}, "atoms_Å": "H 0.000 0.000 0.000; H -0.017 0.678 -0.309"}}, {"species": "SiI2", "spin_in_ωB97M-V": "singlet", "in_PBE0-D3(BJ)": {"bond_lengths_Å": {"Si–I": [2.48]}, "atoms_Å": "I 0.000 0.000 0.000; Si 0.788 -1.321 -1.940; I 0.036 -3.612 -1.382"}}], "relaxed_again_in_plane_waves": {"method": "From the same search, relaxed in rev-vdW-DF2 with the spin held, and with vibrations by finite differences. Its entropy is harmonic, at 1 bar, with softer modes raised to 50 cm⁻¹.", "species": [{"species": "SiH2I2", "in_rev-vdW-DF2": {"spin": "singlet", "entropy_at_298_K_J_per_mol_K": 329, "wavenumbers_cm⁻¹_(imaginary_as_negative)": "80 313 380 478 637 763 900 2174 2196"}}]}, "run_times": ["search over shapes, conformers and spins, with the learned potential OrbMol-v2, 7 runs (2 to 5 atoms): 7 to 15 s each on 4 vCPUs (AMD EPYC, Intel Xeon).", "rev-vdW-DF2 relaxations and vibrations in plane waves, in the DFT code (5 atoms): 360 s on 8 vCPUs (AMD EPYC).", "single points in four functionals in plane waves, in the DFT code, 12 runs (1 to 5 atoms): 44 to 297 s each on 8 vCPUs (AMD EPYC).", "PBE0-D3(BJ) relaxations and vibrations, in the DFT code, 9 runs (1 to 5 atoms): 3 to 209 s each on 4 vCPUs (AMD EPYC).", "single points in four functionals, with PBE0's charges and bond orders, in the DFT code, 11 runs (1 to 5 atoms): 4 to 85 s each on 4 vCPUs (AMD EPYC).", "survey of the ways to fall apart, with the learned potential OrbMol-v2 (5 atoms): 15 s on 4 vCPUs (AMD EPYC).", "PBE0 single points without and with spin–orbit coupling, in the DFT code, 11 runs (1 to 5 atoms): 2 to 19 s each on 4 vCPUs (AMD EPYC).", "CCSD(T) in a triple-zeta basis, and MP2 in a quadruple-zeta one, in the DFT code, 5 runs (3 to 5 atoms): 9 to 36 s each on 8 vCPUs (AMD EPYC).", "CCSD(T) in a triple-zeta basis, and MP2 in a quadruple-zeta one, in the DFT code, 6 runs (1 to 4 atoms): 2 to 16 s each on 4 vCPUs (AMD EPYC).", "search for a saddle point, with the learned potential OrbMol-v2, 2 runs (5 atoms): 42 to 47 s each on 4 vCPUs (Intel Xeon).", "PBE0-D3(BJ) saddle search and vibrations, in the DFT code, 2 runs (5 atoms): 194 to 623 s each on 4 vCPUs (AMD EPYC)."]}